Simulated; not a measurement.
{"formula": "MgIn2SnAs4", "space_group": "I-42m", "property": "point defect", "of": {"defect": "interstitial H"}, "method": {"name": "r²SCAN+rVV10 supercell at one k-point, searched from several starting structures in PBEsol, corrected for its size, and set against HSE06's band edges", "program": "VASP 6.6.1, with our DFT code for the band edges and the permittivity, and pydefect 0.10.1 for the correction", "known_error": "Hydrogen's levels were 0.07 eV from measured ones on average in eight semiconductors; formation energies were 0.5 eV off for Schottky and Frenkel pairs, nearly all in halides, and a like calculation of neutral oxygen vacancies was 0.8 eV off."}, "notes": ["Charges from +1 to −1 were calculated, in a supercell of 48 atoms whose images lie 11.3 Å apart. There, at one mean-value k-point, away from Γ, VASP relaxed ten defect structures with PBEsol, and then, with r²SCAN+rVV10, the best at each charge that the defect held. A relaxation stops, often at its first step in the second functional, once it is predicted to gain under 4 meV more in the first or 8 meV in the second, and that gain is counted. One that runs out of steps may have up to 50 meV left. The size correction (after Kumagai and Oba) uses a static permittivity of 13.5 to 13.7 by axis.", "H₂ is taken as no richer than at 1000 K and 1 bar, and all else is at 0 K.", "Only its likeliest places were calculated, so a lower one may have been missed. Only the nearest neighbours are listed, so longer bonds may be left out."], "caution": "The crystal's structure or ground state is in some doubt; see the notes after the results.", "values": {"host_band_gap_eV": 0.92, "stable_charges": [1, 0], "transition_levels": [{"charges": "+1/0", "above_valence_band_eV": 0.91, "below_conduction_band_eV": 0.01, "kind": "shallow donor"}], "formation_energy_with_fermi_level_at_valence_band_top_eV": {"+1": 0.96, "0": 1.87, "-1": 2.92}, "formation_energy_with_fermi_level_in_mid_gap_eV": 1.42, "growth_for_these_energies": {"favours_the_defect": "most", "chemical_potentials_from_elements_at_0_K_eV": {"H": -0.71}, "in_equilibrium_with": ["H₂ gas at 1000 K and 1 bar"]}}, "structure": {"cell": {"a": 6.075, "c": 12.02}, "sites": [["Mg", "2a", 0, 0, 0], ["In", "4d", 0, 0.5, 0.25], ["Sn", "2b", 0, 0, 0.5], ["As", "8i", 0.2493, 0.2493, 0.1229]], "relaxed_in": "r²SCAN+rVV10", "starting_structure": "a calculated one, made by putting other elements into a structure from the Materials Project or the Crystallography Open Database and relaxing it with the learned potential PET-OMat"}, "ground_state": {"method": "r²SCAN+rVV10", "program": "our DFT code", "energy_above_hull_meV_per_atom": 0, "magnetic_order": "none"}, "notes_on_the_results": {"notes": ["Aligned by the mean electrostatic potential, HSE06's valence-band top lies 0.16 eV below r²SCAN+rVV10's, and its conduction-band bottom 0.13 eV above r²SCAN+rVV10's, whose gap is 0.63 eV with the supercell's settings. These values leave out spin–orbit coupling, which narrows the ground state's gap by 0.10 eV. Unless it is said below, a deep level stays put while those edges move, so its depth changes by that edge's shift.", "The level (+1/0) is shallow: no deeper state of its electron was found by a search that began in PBEsol, and a hydrogen-like model with a calculated band mass of 0.077 free-electron masses binds it by under 0.01 eV. No negative state was found to be stable in the gap (though the crossing (+1/−1) lies only 0.06 eV inside the conduction band).", "At a charge of +1, it has 1 As at 1.54 Å.", "At a charge of −1 it or the atoms near it can rearrange, but the best such structure that was found misses being stable by 0.13 eV where it comes nearest: it has 1 Mg at 2.04 Å and 2 In at 2.10 to 2.43 Å.", "The remaining notes are on the crystal's structure and ground state.", "At its size, the gap in r²SCAN+rVV10 is typically 20 to 40% too narrow, by our tests, and can be under half the real one."]}, "run_times": {"this_property": ["Our DFT code, r²SCAN single point, 2 runs (8 atoms): 7 s (75 k-points) and 7 s (200 k-points) on 4 vCPUs.", "Our DFT code, r²SCAN single point with band energies, 3 runs (8 atoms): from 8 s (5×5×5 k-mesh, bands at 3 k-points) to 20 s (5×5×5 k-mesh, bands at 70 k-points) on 4 vCPUs, summing to 36 s.", "Our DFT code, HSE06 single point (8 atoms, 75 k-points): 20 s on 16 vCPUs (AMD EPYC).", "Our DFT code, r²SCAN DFPT Γ-point phonons, permittivity and Born charges with their ground state (8 atoms, 200 k-points, further k-points of its own for the field's response): 6 s on one H100 GPU.", "pydefect, finite-size charge corrections, 10 runs: 2 s each on 4 vCPUs (AMD EPYC), summing to 20 s.", "Its runs, timed or not, include those on the perfect crystal, and any on an element, but not those behind its hull of competing phases."]}}